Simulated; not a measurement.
{"formula": "KTeF6", "space_group": "R-3m", "property": "magnetic ordering temperature, exchange couplings and magnons", "method": {"name": "r²SCAN linear response, with a classical Monte Carlo", "program": "The DFT code and UppASD 6.0.2", "known_error": "Our tests had too few crystals with such spins to give its error."}, "notes": ["These values belong to the calculated collinear order, which may well not be the real one, and another order would have others.", "The spins are turned slightly, with all the electrons free to relax, and the energy is mapped on E = −Σ J e·e over pairs of unit vectors, so a positive J favours parallel spins.", "The response is on a k-mesh of 250 points, with 92 empty bands and a smearing of 0.05 eV.", "The Curie–Weiss temperature is much rougher than an ordering temperature, and can have the wrong sign where couplings compete.", "The values leave out spin–orbit coupling.", "The remaining notes are on the crystal's structure and ground state.", "r²SCAN can choose the wrong magnetic order, or give one to a crystal that really has none."], "caution": "Some of these results are doubtful; see the notes after them.", "values": {"curie_temperature_K": null}, "structure": {"cell": {"a": 7.663, "c": 7.552}, "sites": [["K", "3a", 0, 0, 0], ["Te", "3b", 0, 0, 0.5], ["F", "18h", 0.118, 0.882, 0.656]], "relaxed_in": "r²SCAN", "starting_structure": "a calculated one from the Alexandria database"}, "ground_state": {"method": "r²SCAN", "program": "dft", "energy_above_hull_meV_per_atom": 93, "magnetic_order": "ferromagnetic", "kind_of_order_is_decided_in_this_method": false}, "notes_on_the_results": {"notes": ["None of the figures below is given as a value, since its spins lie on molecules or small clusters, whose atoms turn together, and the model takes each atom for a spin of its own.", "In this calculation it has a gap of only 0.09 eV. That is judged on a k-mesh, between whose points so narrow a gap may close. Its spins are Te 0.45 and F 0.09 μB, with what they induce around them.", "The chief couplings in meV, each with the first atom's number of such neighbours: Te–F +38.9 (6 at 1.96 Å); F–F +7.4 (2 at 2.71 Å), +7.8 (2 at 2.83 Å), −0.14 (2 at 2.86 Å), +0.08 (1 at 2.97 Å), −0.01 (4 at 3.53 Å), +10.3 (1 at 3.92 Å).", "All of one atom's couplings add up to: Te +221, F +77.9 meV. The model fades them out between 7 and 14 Å, and each sum is of the faded ones, though the chief couplings are given whole.", "Cooled in UppASD, the model ends in a spiral with a period of about 2.5 Å, 3.0 meV per spin below this order. That gain is 5.7% of the cooled state's energy. In that state the Te–Te pairs at 5.09 Å that are parallel in this order have a mean cosine of −0.28, and the Te–Te pairs at 6.70 Å that are parallel in this order have a mean cosine of −0.84.", "In a classical Monte Carlo (UppASD) the cooled state orders at 28 K, against 472 K in mean field. That state isn't the collinear order that was calculated. The Curie–Weiss temperature is +291 K for these classical spins.", "With the same couplings, quantum spins that all had one S would have mean-field and Curie–Weiss temperatures (S + 1)/S times as large as these classical ones. But the model's moments differ in size, and if the real spins do too, no such factor holds.", "The remaining notes are on the crystal's structure and ground state.", "The crystal's relaxation began in space group C2/m with 8 atoms in the primitive cell, and ended within 0.03 Å of the higher symmetry of space group R-3m.", "The magnetic order is undecided, since a rougher run with opposed spins, which are slight within the atomic spheres, ended near or below parallel spins and wasn't followed up.", "In r²SCAN, a gap as narrow as this crystal's is often half the real one, or less.", "By the formula's charges, its Te has a partly filled s shell, so in the real crystal those ions may split into two valences, and have no moments. In our tests the lowest forms of BaBiO₃, SrBiO₃ and BiO₂ had two Bi sites and no moments."]}, "run_times": {"this_property": ["r²SCAN single point (8 atoms, 120 k-points, spin-polarised, light settings): 15 s on 4 vCPUs (Intel Xeon).", "r²SCAN single point with exchange couplings (8 atoms, 250 k-points, spin-polarised): 3.9 min on 16 vCPUs (Intel Xeon).", "UppASD, classical Heisenberg Monte Carlo temperature scan with the model's ground state (7 spins and 2,170 couplings per cell, supercells of some thousands of spins): 46 s on 16 vCPUs (AMD EPYC).", "Together these used 76 vCPU-minutes."]}}